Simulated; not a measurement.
{"series": "Competing phases: rutile TiO₂ with n times 1 Lu for Ti and 1 F for O, in the lowest arrangement found, stress-free", "what_changes": "the share", "about": "These values are gathered from the members' own records, and the series may have further members that aren't given here. A pair of members is compared in the methods that have both. The methods disagree on it if two put it in opposite orders, each by more than any stated margin, and it's otherwise too close to tell if one is within that margin. Signs are counted likewise. A percentage is null where the mean size is within the margin. Agreement between methods doesn't show that they're right.", "quantities": [{"quantity": "the anatase phase's energy over the rutile one's, in meV per formula unit", "methods_and_checks": [{"for": ["n = 0"], "about": "DFT in VASP at 0 K, in small ordered cells, from structures that the learned potential PET-MAD proposed. Each functional has its own relaxations, but for HSE06, which is on the r²SCAN+rVV10 structures. Of the checks against measurements that bear on such cells, r²SCAN+rVV10 passed none and missed 1, as the members' records say. Every method here puts undoped anatase, brookite and α-PbO₂-type TiO₂ below rutile, though all three are measured to lie above it."}, {"for": ["n = 1 in 16 formula units, Ti₁₅LuO₃₁F", "n = 1 in 8 formula units, Ti₇LuO₁₅F"], "about": "DFT in VASP at 0 K, in small ordered cells, from structures that the learned potential PET-MAD proposed. Each functional has its own relaxations, but for HSE06, which is on the r²SCAN+rVV10 structures. Of the checks against measurements that bear on such cells, r²SCAN+rVV10 passed none and missed 1, as the members' records say. A doped cell is one arrangement in one shape of cell, either of which can decide the sign of a change. Every method here puts undoped anatase, brookite and α-PbO₂-type TiO₂ below rutile, though all three are measured to lie above it."}], "members": [{"member": "n = 0", "r²SCAN+rVV10": -4.3, "PBEsol": -62.8, "LDA": -34.6, "HSE06": -91.3}, {"member": "n = 1 in 16 formula units, Ti₁₅LuO₃₁F", "r²SCAN+rVV10": 4.4, "PBEsol": -55.9, "LDA": -26.2, "HSE06": -88.3}, {"member": "n = 1 in 8 formula units, Ti₇LuO₁₅F", "r²SCAN+rVV10": -3.2, "PBEsol": -60.3, "LDA": -30.6, "HSE06": -96.8}], "agreement": {"margin": 1.5, "all methods": {"on_each_member's_sign": {"agree": 2, "disagree": 1}, "on_each_pair's_order": {"agree": 2, "disagree": 1}}, "PBEsol against r²SCAN+rVV10": {"on_each_member's_sign": {"agree": 2, "disagree": 1}, "on_each_pair's_order": {"agree": 2, "disagree": 0, "too_close_to_tell": 1}, "mean_difference": -58.6, "mean_absolute_difference_as_percent_of_the_mean_size": 1478.2, "mean_absolute_difference_in_changes_between_members_as_percent_of_their_mean_size": 36.8}, "LDA against r²SCAN+rVV10": {"on_each_member's_sign": {"agree": 2, "disagree": 1}, "on_each_pair's_order": {"agree": 2, "disagree": 0, "too_close_to_tell": 1}, "mean_difference": -29.4, "mean_absolute_difference_as_percent_of_the_mean_size": 742.0, "mean_absolute_difference_in_changes_between_members_as_percent_of_their_mean_size": 36.8}, "HSE06 against r²SCAN+rVV10": {"on_each_member's_sign": {"agree": 2, "disagree": 1}, "on_each_pair's_order": {"agree": 2, "disagree": 0, "too_close_to_tell": 1}, "mean_difference": -91.1, "mean_absolute_difference_as_percent_of_the_mean_size": 2296.6, "mean_absolute_difference_in_changes_between_members_as_percent_of_their_mean_size": 75.9}}}, {"quantity": "the α-PbO₂-type phase's energy over the rutile one's, in meV per formula unit", "methods_and_checks": [{"for": ["n = 0"], "about": "DFT in VASP at 0 K, in small ordered cells, from structures that the learned potential PET-MAD proposed. Each functional has its own relaxations, but for HSE06, which is on the r²SCAN+rVV10 structures. Of the checks against measurements that bear on such cells, r²SCAN+rVV10 passed none and missed 1, as the members' records say. Every method here puts undoped anatase, brookite and α-PbO₂-type TiO₂ below rutile, though all three are measured to lie above it."}, {"for": ["n = 1 in 16 formula units, Ti₁₅LuO₃₁F", "n = 1 in 8 formula units, Ti₇LuO₁₅F"], "about": "DFT in VASP at 0 K, in small ordered cells, from structures that the learned potential PET-MAD proposed. Each functional has its own relaxations, but for HSE06, which is on the r²SCAN+rVV10 structures. Of the checks against measurements that bear on such cells, r²SCAN+rVV10 passed none and missed 1, as the members' records say. A doped cell is one arrangement in one shape of cell, either of which can decide the sign of a change. Every method here puts undoped anatase, brookite and α-PbO₂-type TiO₂ below rutile, though all three are measured to lie above it."}], "members": [{"member": "n = 0", "r²SCAN+rVV10": -26.6, "PBEsol": -22.4, "LDA": -28.5, "HSE06": -6.2}, {"member": "n = 1 in 16 formula units, Ti₁₅LuO₃₁F", "r²SCAN+rVV10": -31.0, "PBEsol": -25.5, "LDA": -34.0, "HSE06": -11.1}, {"member": "n = 1 in 8 formula units, Ti₇LuO₁₅F", "r²SCAN+rVV10": -32.5, "PBEsol": -22.5, "LDA": -34.8, "HSE06": -8.4}], "agreement": {"margin": 1.5, "all methods": {"on_each_member's_sign": {"agree": 3, "disagree": 0}, "on_each_pair's_order": {"agree": 1, "disagree": 0, "too_close_to_tell": 2}}, "PBEsol against r²SCAN+rVV10": {"on_each_member's_sign": {"agree": 3, "disagree": 0}, "on_each_pair's_order": {"agree": 1, "disagree": 0, "too_close_to_tell": 2}, "mean_difference": 6.57, "mean_absolute_difference_as_percent_of_the_mean_size": 21.9, "mean_absolute_difference_in_changes_between_members_as_percent_of_their_mean_size": 98.3}, "LDA against r²SCAN+rVV10": {"on_each_member's_sign": {"agree": 3, "disagree": 0}, "on_each_pair's_order": {"agree": 2, "disagree": 0, "too_close_to_tell": 1}, "mean_difference": -2.4, "mean_absolute_difference_as_percent_of_the_mean_size": 8.0, "mean_absolute_difference_in_changes_between_members_as_percent_of_their_mean_size": 18.6}, "HSE06 against r²SCAN+rVV10": {"on_each_member's_sign": {"agree": 3, "disagree": 0}, "on_each_pair's_order": {"agree": 2, "disagree": 0, "too_close_to_tell": 1}, "mean_difference": 21.5, "mean_absolute_difference_as_percent_of_the_mean_size": 71.5, "mean_absolute_difference_in_changes_between_members_as_percent_of_their_mean_size": 71.2}}}]}